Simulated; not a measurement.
{"formula": "ScNbFe2", "space_group": "P4/mmm", "property": "plasma frequency and Fermi velocity", "method": {"name": "r²SCAN", "program": "The DFT code and BoltzTraP2 26.3.1", "known_error": "In our tests on 28 metals, its plasma frequencies missed the measured ones by 13% in the median and were mostly too high, most of all in the magnets Fe and FeSn, at 1.7 and 2.6 times the measured."}, "notes": ["BoltzTraP2 interpolated the bands from 752 irreducible k-points. The sums over the Fermi surface are at 300 K, without spin–orbit coupling. The plasma frequency is Drude's, unscreened. All electrons are taken to have one mean free path λ, which isn't calculated. Correlations that make electrons heavier are left out.", "These are the figures of the magnetic order that is given, and can change much with that order.", "The remaining notes are on the crystal's structure and ground state.", "r²SCAN puts the magnetic metals Cr, Fe and Co too low in energy beside many of their compounds, so one that has been made can seem unstable, most of all where that element is among its competing phases.", "r²SCAN can give a metal moments that are too large, or that the real one lacks, and can choose the wrong order."], "values": {"plasma_frequency_eV": 3.61, "rms_fermi_velocity_1e5_m_per_s": 4.89, "resistivity_times_mean_free_path_1e-16_ohm_m2": 19.1, "lowest_plasma_frequency_eV": 2.68, "highest_plasma_frequency_eV": 4.0, "resistivity_times_mean_free_path_along_best_axis_1e-16_ohm_m2": 15.8, "resistivity_times_mean_free_path_along_worst_axis_1e-16_ohm_m2": 32.9}, "structure": {"cell": {"a": 3.098, "c": 6.208}, "sites": [["Sc", "1a", 0, 0, 0], ["Nb", "1b", 0, 0, 0.5], ["Fe", "2h", 0.5, 0.5, 0.2717]], "relaxed_in": "r²SCAN", "starting_structure": "a calculated one from the Alexandria database"}, "ground_state": {"method": "r²SCAN", "program": "dft", "energy_above_hull_meV_per_atom": 160, "magnetic_order": "antiferromagnetic"}, "notes_on_the_results": {"notes": ["The plasma frequency is 4.00 eV in the ab plane and 2.68 along c, with a root mean square of 3.61. On their own k-mesh, these sums have 0.31 states per eV and atom at the Fermi level.", "The resistivity times λ is 15.8 × 10⁻¹⁶ Ω m² in the ab plane and 32.9 along c, with a harmonic mean of 19.1."]}, "run_times": {"this_property": ["r²SCAN single point with band energies (4 atoms, 3,388 k-points, bands at 126 k-points, spin-polarised): 44 s on 4 vCPUs (AMD EPYC).", "r²SCAN single point with band energies, 4 runs (4 atoms, 3,388 k-points, spin-polarised): from 17 s (bands at 312 k-points) to 19 s (bands at 752 k-points) on 16 vCPUs (AMD EPYC), summing to 72 s.", "BoltzTraP2, band interpolation and Boltzmann transport, 3 runs (4 atoms, 10 bands): from 9 s (126 irreducible k-points) to 10 s (752 irreducible k-points) on 4 vCPUs (AMD EPYC), summing to 28 s.", "Together these used 24 vCPU-minutes."]}}